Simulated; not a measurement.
{"formula": "Sn0.762Pt0.238Se2", "space_group": "P-3m1", "property": "random alloy", "of": {"alloy": "Sn1-xPtxSe2", "x": 0.238}, "method": {"name": "r²SCAN+rVV10 on a special quasirandom cell of 63 atoms, at 0 K and without the entropy of mixing; the gap is HSE06's without spin–orbit coupling, from that cell's highest filled level to its lowest empty one", "program": "The DFT code, and icet 4.0 for the arrangement", "known_error": "In our tests on nine compounds of Pd, Pt or Ir without moments, none an oxide, fluoride or chloride, HSE06 missed the measured gap by 0.3 eV on average, either way."}, "notes": ["The gap is that of one small arrangement, whose outermost levels may lie on a few atoms, so it can differ in a larger cell.", "Spin–orbit coupling is left out, which may narrow the gap.", "The distances are means over each shared site's 6 nearest atoms."], "values": {"band_gap_eV": 1.34, "mixing_energy_meV_per_atom": -14.4, "interaction_parameter_eV_per_shared_site": -0.238, "formation_energy_eV_per_atom": -0.458, "density_g_per_cm3": 6.44, "volume_Å3_per_atom": 25.35, "volume_above_vegards_law_percent": 1.2, "mean_nearest_neighbour_distances_Å": {"Sn–Se": 2.71, "Pt–Se": 2.52}}, "structure": {"cell": {"a": 3.791, "c": 6.11}, "sites": [[{"Sn": 0.762, "Pt": 0.238}, "1a", 0, 0, 0], ["Se", "2d", "1/3", "2/3", 0.2477]], "relaxed_in": "r²SCAN+rVV10", "starting_structure": "one between the relaxed SnSe2 and PtSe2, both begun in the structure of SnSe2, which is a measured one from the Crystallography Open Database"}, "ground_state": {"method": "r²SCAN+rVV10", "program": "dft", "energy_above_hull_meV_per_atom": 0}, "notes_on_the_results": {"notes": ["Among measured and predicted phases the hull is of SnSe2 (P-3m1) and PtSnSe4 (P-1), and lies 13 meV per atom below the end members in this structure, from which the mixing energy is taken. The alloy lies below that hull.", "Neither end member was found to have moments, and the cell was calculated without spin. Another cell, which was started with parallel spins on Pt, gave a mixing energy of −14.4 meV per atom, at x = 0.238.", "The structure is the supercell's average, in SnSe2's symmetry, and the atoms lie up to 0.21 Å from its sites. A learned potential took the relaxation's first steps, and DFT finished it.", "The formation energy is relative to grey Sn, fcc Pt and trigonal Se."]}, "run_times": {"this_property": ["r²SCAN+rVV10 single point, 2 runs (3 atoms): 3 s (196 k-points) and 4 s (144 k-points, spin-polarised) on 4 vCPUs.", "r²SCAN+rVV10 relaxation, 2 runs (3 atoms): 6 s (144 k-points, 6 steps) and 9 s (576 k-points, 4 steps) on 4 vCPUs.", "r²SCAN+rVV10 single point with band energies, 3 runs (3 atoms, 320 k-points): from 4 s (bands at 36 k-points) to 5 s (bands at 62 k-points) on 4 vCPUs, summing to 14 s.", "r²SCAN+rVV10+SOC single point with band energies (3 atoms, 196 k-points, bands at 13 k-points): 6 s on 4 vCPUs (Intel Xeon 6975P-C).", "The learned potential PET-MAD, first guess at the structure, which DFT may not use (3 atoms): 13 s on 4 vCPUs (AMD EPYC).", "r²SCAN+rVV10 single point, 5 runs (3 atoms): from 6 s (144 k-points, spin-polarised) to 8 s (700 k-points, spin-polarised, light settings) on 4 vCPUs (AMD EPYC), summing to 33 s.", "r²SCAN+rVV10 single point, 2 runs (63 atoms, 80 k-points): 4.5 to 5.0 min each on 16 vCPUs (AMD EPYC).", "r²SCAN+rVV10 relaxation, 4 runs (3 atoms): from 8 s (245 k-points, 6 steps) to 14 s (700 k-points, 8 steps) on 4 vCPUs (AMD EPYC), summing to 43 s.", "r²SCAN+rVV10 relaxation, 4 runs: from 14 s (3 atoms, 3,888 k-points, 6 steps) to 9.3 min (63 atoms, 36 k-points, spin-polarised, 7 steps) on 16 vCPUs (AMD EPYC), summing to 23 min.", "r²SCAN+rVV10 single point with band energies, 2 runs (3 atoms, 864 k-points): 7 s (bands at 14 k-points) and 12 s (bands at 389 k-points) on 4 vCPUs (AMD EPYC).", "r²SCAN+rVV10 single point with band energies, 3 runs: from 10 s (3 atoms, 864 k-points, bands at 1,251 k-points) to 5.9 min (63 atoms, 18 k-points, bands at 68 k-points) on 16 vCPUs (AMD EPYC), summing to 11 min.", "The learned potential PET-OMat, relaxations of the shaken end members, with the choice of their supercell (63 atoms): 53 s on 4 vCPUs (AMD EPYC).", "icet and the learned potential PET-OMat, search for a special quasirandom structure, and its relaxation to start DFT from (63 atoms): 48 s on 4 vCPUs (AMD EPYC).", "HSE06 single point with band energies (63 atoms, 4 k-points, bands at 3 k-points): 3.9 min on 32 vCPUs (AMD EPYC).", "HSE06 single point (63 atoms, 4 k-points): 1.8 min on 32 vCPUs (AMD EPYC).", "Together these used 15 vCPU-hours.", "Of these, the runs added for a random alloy's supercell (methods run: r²SCAN+rVV10, a learned potential, HSE06) used 15 vCPU-hours.", "A calculation may also rest on runs that weren't added for it.", "Its runs, timed or not, include those on its pure end members."]}}